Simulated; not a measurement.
{"formula": "CaY", "space_group": "R-3m", "property": "a calculation that gave no result", "of": {"calculation": "magnetocrystalline anisotropy", "settings": {"functional": "r2SCAN", "self-consistent": false}}, "method": {"name": "magnetocrystalline anisotropy, for the crystal as relaxed in r²SCAN", "program": "dft"}, "notes": ["The remaining notes are on the crystal's structure and ground state.", "r²SCAN can give a metal moments that are too large, or that the real one lacks, and can choose the wrong order."], "caution": "The crystal's structure or ground state is in some doubt; see the notes after the results.", "structure": {"cell": {"a": 3.743, "c": 37.012}, "sites": [["Ca", "6c", 0, 0, 0.2116], ["Y", "6c", 0, 0, 0.3713]], "relaxed_in": "r²SCAN", "starting_structure": "a calculated one from the Alexandria database"}, "ground_state": {"method": "r²SCAN", "program": "dft", "energy_above_hull_meV_per_atom": 45, "magnetic_order": "ferromagnetic", "kind_of_order_is_decided_in_this_method": false}, "notes_on_the_results": {"notes": ["The anisotropy is not settled, since the spins' response to spin–orbit coupling could not be solved.", "The remaining notes are on the crystal's structure and ground state.", "The magnetic order is undecided, since the lowest states are too close to rank with confidence."]}, "run_times": {"this_calculation": ["r²SCAN single point with force-theorem magnetic anisotropy, stopped by an error (4 atoms, 256 k-points, spin-polarised): 69 s on 16 vCPUs (AMD EPYC)."]}}